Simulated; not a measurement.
{"formula": "BaMg2(BO3)2", "space_group": "P-1", "property": "dielectric response", "method": {"name": "r²SCAN perturbation theory, at 0 K", "program": "dft", "known_error": "In our tests against measurements, in r²SCAN, electronic permittivities of main-group and closed-shell compounds were typically 4% too high (65 crystals), and static ones under 20 were 4% off (85, mostly measured at room temperature)."}, "notes": ["The indices and the reflectance, at normal incidence, hold well below the gap and above the vibrations, and the polarisability is by Clausius and Mossotti's relation. A single permittivity is a mean over directions, and the single index and the reflectance follow from the mean electronic permittivity. The principal indices are listed lowest first, and the birefringence is their spread.", "Tensors have x along a and y in the plane of a and b, and a Born tensor is that of the atom at its site's listed position, with a row for each direction of the field. An element's sites are numbered in the structure's order.", "The listed frequencies are harmonic, at Γ and transverse, with each degenerate set given once. Stability away from Γ wasn't calculated.", "The remaining notes are on the crystal's structure and ground state.", "The gap in r²SCAN is typically 20 to 30% too narrow, by our tests."], "values": {"static_permittivity": 8.72, "electronic_permittivity": 2.61, "ionic_permittivity": 6.11, "refractive_index": 1.62, "principal_refractive_indices": [1.571, 1.634, 1.643], "birefringence": 0.071, "reflectance_below_the_gap": 0.055, "electronic_polarisability_Å3_per_formula_unit": 12.6, "static_permittivity_tensor": [[10.5, 0.83, -1.23], [0.83, 7.57, 1.46], [-1.23, 1.46, 8.12]], "electronic_permittivity_tensor": [[2.66, 0, 0.08], [0, 2.67, 0.01], [0.08, 0.01, 2.5]], "born_charges_e": [{"site": "Ba", "mean": 2.61, "tensor": [[2.73, 0.1, 0.11], [0.22, 2.46, -0.04], [0.07, -0.06, 2.63]]}, {"site": "Mg", "mean": 1.94, "tensor": [[1.89, 0.08, 0], [-0.03, 1.97, -0.08], [0.02, -0.07, 1.95]]}, {"site": "B", "mean": 1.94, "tensor": [[2.33, -0.14, 0.75], [-0.2, 2.69, 0.04], [0.74, 0.11, 0.79]]}, {"site": "O1", "mean": -1.73, "tensor": [[-1.72, 0.48, -0.14], [0.48, -2.2, 0.32], [-0.08, 0.25, -1.27]]}, {"site": "O2", "mean": -1.72, "tensor": [[-1.64, -0.21, -0.31], [-0.18, -2.31, -0.09], [-0.31, -0.08, -1.21]]}, {"site": "O3", "mean": -1.73, "tensor": [[-2.23, -0.27, -0.36], [-0.18, -1.38, -0.17], [-0.4, -0.18, -1.58]]}], "infrared_active_frequencies_cm-1": [72, 96, 128, 156, 205, 356, 380, 429, 501, 618, 660, 752, 954, 1198, 1302], "permittivity_that_each_adds": [2.18, 1.48, 0.52, 0.29, 0.07, 0.33, 0.31, 0.28, 0.2, 0.02, 0.03, 0.06, 0.02, 0.16, 0.17], "other_optical_frequencies_cm-1": [94, 146, 186, 208, 239, 342, 394, 457, 473, 628, 681, 772, 964, 1216, 1317], "highest_polar_longitudinal_frequency_cm-1": 1424}, "structure": {"cell": {"a": 4.975, "b": 5.183, "c": 6.91, "alpha": 86.47, "beta": 73.28, "gamma": 62.34}, "sites": [["Ba", "1a", 0, 0, 0], ["Mg", "2i", 0.4243, 0.3219, 0.6433], ["B", "2i", 0.2685, 0.3068, 0.2723], ["O", "2i", 0.0225, 0.535, 0.2233], ["O", "2i", 0.3368, 0.022, 0.2404], ["O", "2i", 0.478, 0.3542, 0.3465]], "relaxed_in": "r²SCAN", "starting_structure": "a calculated one from the Alexandria database"}, "ground_state": {"method": "r²SCAN", "program": "dft", "energy_above_hull_meV_per_atom": 71, "magnetic_order": "none"}, "notes_on_the_results": {"notes": ["Of the 6.11 that the ions add to the mean permittivity, 2.18 comes from the vibration at 72 cm⁻¹ (kinetic energy 62% O and 29% Ba), 1.48 from that at 96 cm⁻¹ (46% Ba and 43% O) and 0.52 from that at 128 cm⁻¹ (43% Ba, 40% O and 12% Mg). The polar vibrations' mean frequency, weighted by what each adds and taken over inverse squares, is 99 cm⁻¹.", "The lowest optical vibration's kinetic energy is 62% O and 29% Ba, and the highest one's 74% B and 26% O.", "The structure's symmetry forbids piezoelectricity."]}, "run_times": {"this_property": ["r²SCAN DFPT Γ-point phonons, permittivity and Born charges with their ground state (11 atoms, 75 k-points, further k-points of its own for the field's response): 14 s on 16 vCPUs (AMD EPYC)."]}}